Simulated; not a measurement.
{"material": "amorphous Fe₇₈Co₁₂B₁₀", "nominal_atomic_percent": {"B": 10.0, "Co": 12.0, "Fe": 78.0}, "how_its_cells_were_made": "The learned potential PET-OMat-S 1.0 cooled 4 melts of about 100 atoms (starting temperature 2700 to 3100 K) at 74 to 84 K/ps, with its pressure corrected to DFT's, to 45% of their starting temperature, and then to 300 K in a few ps. VASP, in r²SCAN at one k-point, with collinear spin from a ferromagnetic start, then relaxed each glass's atoms and volume at 0 K. So fast a quench leaves more disorder than a real glass has, and the composition may really crystallise or unmix.", "cell": "Number 4 of 4. One cell's values scatter about the glass's.", "atoms_in_the_cell": {"B": 10, "Co": 12, "Fe": 78}, "structure": {"method": "A learned potential's quench, relaxed in r²SCAN by VASP.", "cubic_cell_side_angstrom": 10.404, "positions_angstrom": {"B": [[8.78, 9.6, 2.74], [5.68, 7.83, 7.46], [1.77, 4.26, 0.72], [4.64, 2.92, 0.42], [1.81, 4.65, 7.06], [7.94, 6.43, 4.21], [2.64, 3.41, 3.99], [4.03, 1.32, 0.36], [1.35, 8.68, 2.04], [9.07, 3.07, 7.16]], "Co": [[8.73, 7.02, 7.93], [7.7, 5.17, 2.55], [7.08, 0.26, 9.12], [3.55, 4.23, 5.81], [5.94, 8.12, 1.35], [9.87, 6.8, 5.41], [10.23, 8.88, 3.87], [8.25, 7.09, 0.19], [8.75, 1.34, 2.25], [5.98, 3.95, 9.67], [7.41, 9.15, 7.12], [1.17, 9.0, 0.05]], "Fe": [[8.7, 4.61, 4.99], [0.76, 0.83, 9.47], [6.32, 4.86, 4.67], [7.84, 8.63, 4.61], [5.49, 4.12, 2.02], [0.71, 0.37, 5.69], [1.02, 6.82, 7.41], [2.48, 2.49, 9.99], [3.75, 5.29, 3.73], [2.37, 6.23, 5.63], [7.38, 2.67, 5.78], [6.84, 8.32, 9.26], [1.61, 7.08, 3.43], [7.63, 4.7, 7.22], [7.93, 7.64, 2.48], [7.24, 6.82, 6.12], [9.61, 8.89, 6.49], [6.84, 10.34, 2.69], [4.84, 3.04, 4.24], [3.13, 3.09, 1.98], [8.94, 1.21, 10.27], [1.32, 4.84, 9.2], [8.15, 3.51, 0.86], [3.43, 8.08, 7.17], [2.4, 7.37, 9.39], [2.06, 9.71, 3.6], [0.44, 2.59, 1.08], [1.67, 6.49, 1.07], [9.86, 6.08, 3.18], [8.37, 5.15, 9.44], [5.29, 10.06, 0.4], [8.64, 0.48, 4.73], [4.98, 1.49, 2.26], [6.61, 1.76, 0.62], [7.96, 9.6, 0.78], [5.84, 0.78, 4.62], [7.51, 2.6, 8.55], [4.58, 9.6, 3.13], [5.96, 6.01, 8.42], [1.22, 9.23, 7.97], [4.65, 7.68, 9.61], [3.16, 10.03, 9.61], [2.46, 0.53, 1.51], [2.56, 0.93, 7.72], [3.73, 4.87, 10.31], [9.87, 2.46, 5.31], [0.08, 0.02, 1.62], [5.45, 3.82, 7.16], [9.29, 9.26, 9.14], [1.43, 4.6, 2.71], [4.17, 6.45, 1.72], [4.87, 6.36, 6.01], [6.3, 5.94, 0.57], [3.65, 7.84, 4.41], [9.2, 0.92, 7.48], [10.03, 5.1, 0.91], [3.35, 10.06, 5.71], [5.0, 9.78, 8.03], [1.03, 1.98, 3.4], [10.39, 6.97, 9.54], [3.21, 3.31, 7.99], [0.81, 2.73, 7.51], [9.79, 3.15, 9.28], [3.32, 1.29, 3.91], [7.17, 2.67, 3.31], [3.47, 5.71, 7.96], [1.48, 8.43, 5.6], [3.29, 8.59, 1.37], [4.94, 1.74, 8.9], [5.83, 7.04, 3.59], [9.98, 7.95, 1.47], [6.62, 0.86, 6.96], [0.89, 4.42, 5.04], [10.04, 4.92, 7.24], [2.19, 2.29, 5.71], [5.55, 8.86, 5.58], [9.56, 3.53, 3.0], [4.5, 1.72, 6.39]]}}, "density": {"method": "The volume that VASP's r²SCAN gave after the learned potential's quench.", "known_error": "Against 31 measured amorphous metals it was 3% high on average, and its root-mean-square error in a change was 9%.", "g_per_cm3": 7.62}}